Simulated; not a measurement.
{"step": "H2O* + O* → 2 OH*", "covered_by": "Al(CH3)*, 7 in the cell, or 6.9 a nm²", "face": "RhAl(110)", "about": "Part of a network of reactions for the thermal atomic layer deposition of RhAl on itself. The slab was cut from the crystal at rev-vdW-DF2's lattice (a = 2.990 Å), and is 6.4 Å thick, with its lowest 50% of atoms held and Al and Rh outermost. In rev-vdW-DF2 it had the lowest surface energy of 8 endings of 5 low-index faces that aren't polar, each in its smallest cell, at chemical potentials midway between those of the film's equilibria with its two neighbouring solids. In rev-vdW-DF2's tests of this slab with Cl, CO and an adatom, a finer k-mesh than the energies' moved an energy of adsorption by up to 0.04 eV (2.3%), a wider cell (where the site was the same) by 0.009 eV (0.5%), and more held layers by 0.06 eV (3.7%), where the percentages are of those energies' mean size.", "method": "Plane-wave PAW DFT in our DFT code. rev-vdW-DF2 made the structures and vibrations, from starts that learned potentials proposed, and r²SCAN+rVV10, optB88-vdW and RPBE are single points on those structures. optB88-vdW is close kin to rev-vdW-DF2, so their agreement shows little. RPBE has no dispersion, so it binds large fragments too weakly, to the slab and to each other. A star marks what is adsorbed. Energies are electronic, with no zero-point energy unless they say so. PET-MAD ran with D3 dispersion. The slab is Al32Rh32, with its lowest 32 atoms held, in a cell of 1.01 nm² by 25 Å, with a dipole correction. Its k-mesh is 2×2 shifted for structures and 3×3 for energies, which are extrapolated from a Gaussian smearing of 0.2 eV. Each energy had a search for lower electronic states. rev-vdW-DF2's also tested for a magnet, and the other methods have spin only where it found one. In a bond or a structure the slab's atoms are marked (s) and the layer's (l), and z is from the slab's highest atom under the layer alone. Atoms count as bonded within 1.22 times the sum of their covalent radii plus 0.1 Å, and hollows of different stacking aren't told apart. Wavenumbers are with the slab held still, so by the reduced mass the stretch of a bond to one of its atoms is too low, by up to about half where that atom is much the lighter. The layer is held still too, so the stretch of a heavy atom's bond to one of its light atoms can be several times too low. The layer's copies are spectators, and whatever the equation names is added to them. Every structure has that same count, which stay whole on the slab but are arranged anew, and its energy is taken against the layer alone, as its own search arranged it, which needn't be the lowest way. What is added can squeeze the spectators into the rest of a small cell, which can cost more than on a wide face at this coverage. Only a metal atom that is added, bare or in a complex, may bond to spectators, and not if one of its ligands is their like. Any other bond to one counts as another species, and so as another step. Whether such a layer would form, or last at a process's temperature, isn't tested here. Each reactant and product is at its lowest found, in a cell of its own with the whole layer.", "the_layer_alone_in_rev-vdW-DF2": {"copies_by_their_bonds": {"Al to 2 Al and 2 Rh": 7}, "contacts_of_bonding_length_between_copies": {"Al–Al": 4}}, "search": "The learned potential PET-MAD began 36 scans and 80 guesses with the bonds half made, tried tops in 96 further arrangements of the spectators, and refined the lowest. DFT tried 1 of its lowest paths, and a lower one may exist. Moves between sites, of the spectators too, are taken to be faster than the step.", "known_errors": ["Against 15 barriers of small molecules on Ru, Rh, Ir and NiAl, derived from measurements (three are those of functionals that match molecular beams, one of them RPBE), the mean absolute error was 0.41 eV (46% of the mean size) in rev-vdW-DF2, 0.50 (55%) in r²SCAN+rVV10, 0.35 (39%) in optB88-vdW and 0.16 (18%) in RPBE. On average rev-vdW-DF2 put the 7 from the gas 0.56 eV (77%) too low, the 5 splittings on the surface 0.29 eV (31%) too low and the 3 recombinations 0.28 eV (22%) too high. In rev-vdW-DF2, 29 differences between them of over 0.2 eV (0.87 on average) were 58% off, and 86% had the right sign. So rev-vdW-DF2 missed our pass mark (0.2 eV and 25%, with differences under 50% off and 85% right in sign). RPBE met it. Trends between faces are barely tested. No measured case had a halogen, a precursor or a large ligand, or was on Mo or a silicide.", "That check is of clean faces. Among spectators only two values were checked, water's binding among O on Ru and CO's barrier to burning among O on Rh (with 0.44 of a layer, against the measured 0.5), and the mean absolute error was 0.18 eV (20% of the mean size) in rev-vdW-DF2, 0.33 (37%) in r²SCAN+rVV10, 0.18 (21%) in optB88-vdW and 0.27 (30%) in RPBE. These are too few for a pass.", "A lower arrangement may exist. A fragment that is no step's reactant has seldom had such a start.", "Of 161 random states and tops on covered faces, a search twice as long from another seed found one lower by over 0.1 eV for 29 (18%), by 1.12 eV at most, and only a higher one for 25. It found one for 1 of the 2 that had none.", "In 14 random cases with no spin in the narrower cells, VASP's r²SCAN+rVV10 gave the saddles' heights over their two ends within 0.008 eV of this program's on average (1.0% of their mean size), and 0.04 eV at worst."], "outcome": "The top is a saddle that was converged on DFT's forces, with a negative curvature along its mode. DFT relaxations from its two sides gave the structures before and after it. Those could stop at 0.05 eV/Å, so either may be a shelf and no true minimum.", "top_above_the_reactants_eV": {"covered": {"rev-vdW-DF2": 0.63, "r²SCAN+rVV10": 0.62, "optB88-vdW": 0.56, "RPBE": 1.18, "range": "0.62 eV, 83% of their mean size (0.07 eV without RPBE)"}, "clean": {"rev-vdW-DF2": 0.31, "r²SCAN+rVV10": 0.34, "optB88-vdW": 0.33, "RPBE": 0.4}}, "top_above_the_products_eV": {"covered": {"rev-vdW-DF2": 1.18, "r²SCAN+rVV10": 1.01, "optB88-vdW": 1.27, "RPBE": 1.45, "range": "0.44 eV, 36% of their mean size (0.26 eV without RPBE)"}, "clean": {"rev-vdW-DF2": 0.58, "r²SCAN+rVV10": 0.67, "optB88-vdW": 0.57, "RPBE": 0.47}}, "reaction_energy_eV": {"covered": {"rev-vdW-DF2": -0.55, "r²SCAN+rVV10": -0.39, "optB88-vdW": -0.71, "RPBE": -0.27, "range": "0.44 eV, 92% of their mean size (0.32 eV without RPBE)", "signs": "agree"}, "clean": {"rev-vdW-DF2": -0.27, "r²SCAN+rVV10": -0.33, "optB88-vdW": -0.24, "RPBE": -0.06}}, "rise_of_the_top_from_the_clean_face_eV": {"rev-vdW-DF2": 1.89, "r²SCAN+rVV10": 2.01, "optB88-vdW": 1.8, "RPBE": 2.19, "range": "0.39 eV, 20% of their mean size (0.21 eV without RPBE)", "signs": "agree"}, "rates": {"about": "By transition-state theory, at kT/h over the highest in free energy of the top and the two sides, with no tunnelling, diffusion or count of equivalent paths. Where two fragments meet, a constant is per site, and is to be multiplied by both coverages. The adsorbate's atoms vibrate harmonically on a rigid slab, with imaginary modes and those under 50 cm⁻¹ raised to that, which understates the entropy of what is loosely bound. They leave out the layer's own vibrations and the entropy of its arrangements.", "°C": [200, 300, 400], "forward": {"rev-vdW-DF2_zero_point_change_to_the_top_eV": -0.04, "rev-vdW-DF2_prefactor_over_the_top_at_300_°C_per_s": "1.8e+10", "log10_rate_constant_per_s": {"rev-vdW-DF2": [4.2, 5.1, 5.8], "r²SCAN+rVV10": [4.2, 5.1, 5.8], "optB88-vdW": [4.9, 5.8, 6.3], "RPBE": [-1.7, 0.3, 1.7], "range": [6.6, 5.5, 4.6], "range_without_RPBE": [0.7, 0.7, 0.5]}}, "backward": {"rev-vdW-DF2_zero_point_change_to_the_top_eV": -0.07, "rev-vdW-DF2_prefactor_over_the_top_at_300_°C_per_s": "1.0e+12", "log10_rate_constant_per_s": {"rev-vdW-DF2": [0.2, 2.2, 3.6], "r²SCAN+rVV10": [2.0, 3.7, 4.9], "optB88-vdW": [-0.8, 1.4, 3.0], "RPBE": [-2.7, -0.1, 1.6], "range": [4.7, 3.8, 3.3], "range_without_RPBE": [2.8, 2.3, 1.9]}}}, "in_rev-vdW-DF2": {"apart": {"H2O*": "it lies clear of the slab", "O*": "O to 1 Al and 2 Rh", "OH*": "O to 1 Al"}, "along_the_path": {"before": {"eV_against_the_top_on_the_structures_mesh": -0.11, "parting_O1–H2_Å": 0.99, "forming_H2–O4_Å": 2.06, "bonded": "O to 1 Al; O to 1 Al and 2 Rh"}, "top": {"eV_against_the_top_on_the_structures_mesh": 0.0, "parting_O1–H2_Å": 1.17, "forming_H2–O4_Å": 1.32, "bonded": "O to 1 Al; H to 1 Al; O to 1 Al and 2 Rh"}, "after": {"eV_against_the_top_on_the_structures_mesh": -0.87, "parting_O1–H2_Å": 2.77, "forming_H2–O4_Å": 0.97, "bonded": "O to 1 Al (×2)"}}, "at_the_top": {"bonds_to_the_slab_Å": {"O1–Al(s)": [1.96], "H2–Al(s)": [1.96], "O4–Al(s)": [1.8], "O4–Rh(s)": [2.23, 2.25]}, "own_bonds_Å": {"O1–H2": 1.17, "O1–H3": 0.97}, "bader_charge_e": -1.45, "bader_charges_e": {"O1": -1.29, "H2": 0.59, "H3": 0.56, "O4": -1.31}, "work_function_eV": {"the_layer_alone": 3.89, "with_it": 3.94}, "wavenumbers_cm-1": "890i 151 171 211 320 462 525 607 744 1313 1798 3665", "to_the_nearest_spectators_Å": ["H3–H(l) 1.91", "O1–H(l) 2.43", "O1–H(l) 2.88"], "structure_Å": "O1 0.00 0.00 2.97; H2 -0.85 0.59 2.43; H3 -0.37 -0.71 3.52; O4 -1.14 0.87 1.18; Al(s) 0.28 -0.21 1.05; Rh(s) -1.13 2.65 -0.17; Rh(s) -2.84 0.20 -0.14; H(l) 0.19 -2.39 4.25; H(l) 1.80 1.24 4.03; H(l) 2.27 -1.60 3.71"}}, "notes": ["H2O* is bound differently on the clean face (O to 1 Al), so the two faces' values are of unlike states."], "doubts": ["Some of these results are doubtful; see the notes after them."], "notes_on_the_results": {"doubts": ["In rev-vdW-DF2 1 of 2 starts of O* didn't stay as they were. The lowest of those bonded to a spectator, or changed or pushed off one, 0.77 eV above the given state.", "OH*, with the layer, moves an atom of the slab by about 0.81 Å, so it doesn't simply lie on the face as that was cut.", "In rev-vdW-DF2 4 of 6 starts of OH* didn't stay as they were. The lowest of those bonded to a spectator, or changed or pushed off one, 1.69 eV below the given state, which may be short-lived.", "The top, with the layer, moves an atom of the slab by about 1.35 Å, so it doesn't simply lie on the face as that was cut."]}, "run_times": ["a search for a fragment's layers with the learned potential PET-MAD (124 atoms): 4,062 s on 16 vCPUs (AMD EPYC).", "anneals by molecular dynamics, and relaxations with a learned potential, and not DFT (99 atoms): 92 s on one shared H100.", "relaxations with a learned potential, and not DFT (99 atoms): 2 s on one shared H100.", "rev-vdW-DF2 relaxation of a slab in our DFT code, 5 runs (99 atoms): 80 to 189 s each on 16 vCPUs (AMD EPYC).", "rev-vdW-DF2 single point on a slab in our DFT code, with a search for lower electronic states, 3 runs (99 to 103 atoms): 33 to 217 s each on 16 vCPUs (AMD EPYC, Intel Xeon).", "a search for a fragment's poses with the learned potential PET-MAD (67 atoms): 60 s on 16 vCPUs (AMD EPYC).", "a search for a step's saddles with the learned potential PET-MAD, 2 runs (68 to 103 atoms): 749 to 2,259 s each on 16 vCPUs (AMD EPYC).", "a search for a fragment's poses among spectators with the learned potential PET-MAD (102 atoms): 516 s on 16 vCPUs (AMD EPYC).", "rev-vdW-DF2 search for a saddle and its ends in our DFT code, with the learned potential PET-MAD choosing the steps (103 atoms): 444 s on 16 vCPUs (Intel Xeon).", "r²SCAN+rVV10 single point on a slab in our DFT code, with a search for lower electronic states, 2 runs (99 to 103 atoms): 147 to 221 s each on 16 vCPUs (Intel Xeon).", "optB88-vdW single point on a slab in our DFT code, with a search for lower electronic states, 2 runs (99 to 103 atoms): 36 to 44 s each on 16 vCPUs (AMD EPYC).", "RPBE single point on a slab in our DFT code, with a search for lower electronic states, 2 runs (99 to 103 atoms): 30 to 39 s each on 16 vCPUs (AMD EPYC).", "rev-vdW-DF2 force constants of an adsorbate by finite differences in our DFT code (103 atoms): 345 s on 16 vCPUs (Intel Xeon)."]}